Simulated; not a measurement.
{"material": "amorphous Sb₃₆Ge₂₁Se₄₃", "family": "selector and phase-change alloys", "design": {"base": "Se", "second": "Ge", "second_percent": 21, "third": "Sb", "third_percent": 36, "fourth": null, "fourth_percent": 0}, "nominal_atomic_percent": {"Ge": 21.0, "Sb": 36.0, "Se": 43.0}, "method": "One cell of this glass, which learned potentials quenched from the melt and DFT then relaxed. One cell's values scatter about the glass's. The melts were cooled under a load, which was chosen to bring six trial glasses near their measured densities. So fast a quench leaves more disorder than a real glass has, and the composition may really crystallise or unmix. VASP then calculated the cells in r²SCAN+rVV10 at one k-point, without spin. A cell counts as relaxed if no force is over 0.15 eV/Å. A learned potential proposes how the ions follow a strain or a field, and directions in which it slides are pinned. That can leave one cell's modulus a fifth too high. The moduli are Voigt's averages, an upper bound. Neighbours are counted within 0.4 Å of the sum of their covalent radii but not across four-membered rings, and their means are over the atoms. The mean bond length averages each kind of bond's median. The formation energy is from the elements' crystals and molecules, whose runs had their own cutoff and k-meshes, with no correction. The electrons' responses are plain r²SCAN's. The spectrum is of independent electrons on a finer mesh, with the empty bands raised by HSE06's shift. Tauc's line is fitted where α is 100,000 to 400,000 per cm. The index is at 1550 nm, from that spectrum alone. The index leaves out the defects' absorption, below the Tauc gap or under 0.25 eV in r²SCAN. A nearly gapless cell's index can be a fifth from the others'.", "check_against_measurements": {"summary": "Against measurements on chalcogenide films and glasses, this method's mean error, and its root-mean-square error in a change, were: density 3% low and 4% (32 cases, and 1 with no value); Young's modulus 14% low and 20% (32 cases); index 7% high and 11% (18 cases); dielectric constant κ 4% high and 24% (8 cases, and 2 with no value); Tauc gap 22% low and 29% (27 cases). Over amorphous materials of all sorts, they were 1% high and 2% for 50 bond lengths, and 1% high and 13% for 53 coordination numbers. Between like materials the Tauc gap did no better than predicting no change. There were too few cases to judge dielectric constant κ. No formation energy or thermal conductivity was compared.", "properties": {"density": {"bar": "met", "least_change_taken_as_resolved": "10%"}, "Young's modulus": {"bar": "missed, with an error in a change of 20%, against a bar of 13% and 44% for predicting no change", "least_change_taken_as_resolved": "22%"}, "refractive index": {"bar": "missed, with an error in a change of 11%, against a bar of 3.5% and 22% for predicting no change", "least_change_taken_as_resolved": "13%"}, "mean bond length": {"bar": "missed, with an error in a change of 2.7% among films, against a bar of 2% and 22% for predicting no change", "least_change_taken_as_resolved": "4%"}, "mean coordination number": {"bar": "missed, with an error in a change of 13% (15% among films), against a bar of 10% and 69% for predicting no change", "least_change_taken_as_resolved": "17%"}}, "failed": {"Tauc gap, between like materials": "an error in a change of 29%, against a bar of 9% and 24% for predicting no change"}}, "doubts": ["Its gap in r²SCAN is under 0.25 eV on the spectrum's finer mesh, and defect levels often inflate such a cell's ε∞, which here is 13.8."], "atoms_in_the_cell": {"Ge": 21, "Sb": 36, "Se": 43}, "density_g_per_cm3": 5.257, "youngs_modulus_gpa": 27.738, "mean_coordination": 2.86, "mean_bond_length_angstrom": 2.61, "formation_energy_ev_per_atom": -0.092, "refractive_index": 3.971, "tauc_gap_ev": 0.857, "bulk_modulus_gpa": 20.282, "shear_modulus_gpa": 10.903, "electronic_dielectric_constant": 13.838, "hse06_gap_between_levels_at_gamma_ev": 0.537, "failures": [], "structure_from_the_learned_potential": {"cubic_cell_side_angstrom": 14.299, "positions_angstrom": {"Ge": [[1.016, 12.016, 11.302], [12.841, 12.525, 11.44], [9.91, 2.862, 8.978], [9.25, 2.28, 5.256], [5.511, 2.191, 13.23], [6.405, 5.352, 11.476], [10.495, 6.488, 10.521], [2.212, 2.049, 7.227], [1.105, 3.68, 9.794], [7.648, 3.704, 8.479], [0.155, 4.514, 0.254], [10.831, 3.9, 4.186], [5.412, 12.676, 13.479], [3.271, 11.824, 0.1], [13.55, 1.956, 2.318], [8.691, 1.205, 10.39], [10.824, 5.781, 5.747], [12.062, 9.17, 13.107], [7.864, 2.707, 13.614], [8.166, 0.788, 3.462], [0.439, 0.082, 9.415]], "Sb": [[1.869, 6.142, 13.275], [1.446, 10.242, 8.081], [3.477, 4.833, 1.747], [14.011, 1.231, 12.807], [8.853, 11.22, 1.408], [6.931, 13.356, 1.303], [7.455, 3.055, 1.959], [14.253, 6.716, 11.069], [4.393, 7.682, 6.447], [4.556, 4.121, 4.358], [2.443, 5.852, 5.337], [9.664, 9.305, 11.874], [8.3, 9.874, 8.958], [5.752, 10.939, 7.452], [13.178, 5.755, 2.315], [13.43, 10.265, 6.229], [8.218, 7.677, 13.845], [7.454, 10.361, 5.018], [5.244, 11.946, 3.184], [9.307, 11.944, 12.935], [11.971, 13.788, 4.526], [4.051, 11.286, 10.245], [1.176, 8.614, 0.404], [6.675, 5.947, 3.436], [10.484, 4.586, 1.643], [6.489, 13.702, 6.957], [3.267, 8.642, 11.044], [2.096, 13.459, 5.538], [12.744, 5.744, 7.528], [0.474, 9.398, 12.006], [13.243, 10.772, 2.138], [11.412, 1.997, 0.695], [10.08, 12.109, 8.337], [9.643, 9.115, 6.523], [13.527, 3.695, 4.323], [3.305, 10.307, 5.888]], "Se": [[3.223, 3.79, 8.375], [4.481, 4.071, 12.162], [11.717, 8.831, 1.235], [12.994, 3.622, 12.825], [14.245, 2.21, 8.006], [6.091, 11.02, 11.908], [13.907, 12.934, 6.668], [10.299, 0.163, 2.357], [8.721, 6.729, 6.291], [6.53, 2.045, 9.778], [10.604, 1.536, 7.133], [7.011, 9.46, 0.981], [1.755, 1.602, 11.157], [6.691, 5.768, 9.132], [7.305, 3.425, 6.134], [8.277, 13.219, 9.806], [12.383, 0.494, 10.676], [2.098, 7.799, 8.819], [12.592, 7.313, 5.177], [4.798, 0.231, 12.088], [8.515, 4.549, 12.262], [14.02, 13.977, 2.939], [11.903, 10.965, 9.959], [3.611, 9.456, 0.162], [5.63, 8.259, 4.21], [11.82, 12.346, 13.619], [11.656, 4.183, 9.815], [1.153, 12.579, 13.678], [1.207, 2.415, 0.975], [9.195, 0.976, 12.734], [3.007, 14.195, 7.938], [0.569, 9.879, 4.098], [11.4, 11.317, 3.96], [2.035, 6.783, 2.92], [8.603, 12.798, 5.736], [6.199, 7.609, 12.148], [5.027, 2.095, 1.29], [12.057, 6.655, 12.612], [2.055, 1.75, 4.908], [2.965, 12.801, 2.236], [5.579, 6.192, 1.083], [5.073, 14.023, 4.757], [11.916, 7.77, 8.906]]}}, "structure_relaxed_by_dft": {"cubic_cell_side_angstrom": 14.324, "positions_angstrom": {"Ge": [[1.091, 12.238, 11.381], [12.86, 12.509, 11.559], [9.866, 2.879, 8.976], [9.293, 2.303, 5.251], [5.383, 2.161, 13.266], [6.425, 5.352, 11.534], [10.482, 6.557, 10.592], [2.154, 2.07, 7.311], [1.034, 3.636, 9.95], [7.605, 3.757, 8.468], [0.059, 4.591, 0.248], [10.901, 3.9, 4.176], [5.374, 12.698, 13.479], [3.236, 11.865, 0.135], [13.555, 1.944, 2.315], [8.634, 1.239, 10.409], [10.884, 5.837, 5.675], [12.175, 9.147, 13.351], [7.735, 2.67, 13.652], [8.181, 0.908, 3.404], [0.213, 0.103, 9.463]], "Sb": [[1.817, 6.242, 13.293], [1.485, 10.329, 8.049], [3.617, 4.417, 1.567], [13.948, 1.215, 12.971], [8.841, 11.254, 1.417], [6.949, 13.448, 1.209], [7.783, 3.232, 1.935], [14.288, 6.733, 11.041], [4.317, 7.652, 6.309], [4.548, 4.187, 4.309], [2.319, 5.845, 5.22], [9.765, 9.129, 12.118], [8.369, 9.868, 8.874], [5.898, 10.942, 7.52], [13.526, 5.943, 2.569], [13.438, 10.345, 6.255], [8.256, 7.536, 14.023], [7.449, 10.454, 4.889], [5.28, 11.996, 3.101], [9.32, 11.842, 12.928], [12.25, 13.851, 4.716], [4.215, 11.32, 10.162], [1.07, 8.829, 0.153], [6.636, 6.018, 3.337], [10.373, 4.395, 1.61], [6.687, 13.717, 7.096], [3.398, 8.599, 10.781], [2.521, 13.572, 5.485], [12.677, 5.659, 7.598], [0.773, 9.484, 11.72], [13.179, 10.736, 2.218], [11.38, 1.831, 0.747], [10.169, 12.154, 8.378], [9.619, 9.185, 6.38], [13.572, 3.655, 4.359], [3.409, 10.371, 5.938]], "Se": [[3.107, 3.867, 8.445], [4.445, 4.071, 12.159], [11.524, 8.847, 1.448], [12.946, 3.612, 12.842], [14.193, 2.296, 8.068], [6.131, 11.017, 11.951], [13.935, 12.955, 6.696], [10.317, 0.109, 2.429], [8.763, 6.764, 6.225], [6.481, 2.09, 9.768], [10.552, 1.49, 7.165], [7.063, 9.388, 1.069], [1.646, 1.455, 11.24], [6.658, 5.817, 9.183], [7.332, 3.469, 6.123], [8.25, 13.277, 9.754], [12.297, 0.45, 10.786], [2.064, 7.831, 8.609], [12.65, 7.384, 5.164], [4.859, 0.201, 12.012], [8.51, 4.453, 12.25], [14.14, 14.019, 2.929], [11.878, 10.936, 10.09], [3.589, 9.505, 0.281], [5.513, 8.336, 4.066], [11.772, 12.297, 13.733], [11.658, 4.154, 9.808], [1.062, 12.548, 13.803], [1.129, 2.417, 0.866], [9.044, 0.892, 12.756], [3.074, 14.282, 7.997], [0.569, 9.974, 4.147], [11.46, 11.446, 4.108], [1.741, 6.713, 2.821], [8.689, 12.822, 5.695], [6.29, 7.581, 12.265], [4.732, 1.967, 1.209], [12.176, 6.629, 12.595], [2.068, 1.803, 4.977], [2.932, 12.837, 2.299], [5.464, 6.144, 1.008], [5.182, 14.041, 4.786], [11.885, 7.76, 8.908]]}}, "run_times": ["melt and quench on a learned NEP in LAMMPS, and an anneal on PET-MAD-S 1.6, 6 runs (100 atoms): 1,060 to 1,132 s each on 4 vCPUs (AMD EPYC).", "r²SCAN+rVV10 relaxation in VASP, 6 runs (100 atoms): 530 to 1,639 s each on 16 vCPUs (AMD EPYC, Intel Xeon).", "r²SCAN response to a field in VASP, with no result, 3 runs: 85 to 8,235 s each on 16 vCPUs (AMD EPYC).", "r²SCAN+rVV10 elastic constants in VASP, 6 runs (100 atoms): 626 to 1,586 s each on 16 vCPUs (AMD EPYC, Intel Xeon).", "HSE06 levels in VASP, 4 runs (100 atoms): 152 to 446 s each on 16 vCPUs (AMD EPYC, Intel Xeon).", "r²SCAN optical spectrum in VASP, 4 runs (100 atoms): 336 to 973 s each on 16 vCPUs (AMD EPYC, Intel Xeon).", "r²SCAN response to a field in VASP (100 atoms): 1,265 s on 16 vCPUs (Intel Xeon).", "r²SCAN+rVV10 force constants in VASP (100 atoms): 1,353 s on 16 vCPUs (Intel Xeon)."]}